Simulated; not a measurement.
{"material": "Pt₇Zn₁₂ with Sb on 7 of 24 Zn sites", "family": "alloyed compounds of solder joints and wire bonds", "design": {"compound": "Pt7Zn12", "pad_additive": "none", "pad_percent": 30, "solder_additive": "Sb", "solder_percent": 30}, "formula": "Pt14Zn17Sb7", "started_from": "a measured structure of the plain compound (Carl and Schubert, Journal of the Less-Common Metals 19, 279, 1969; Crystallography Open Database 1523368)", "space_group_of_that_start": "Pbam", "method": "r²SCAN, at 0 K, with the cell and atoms relaxed and without spin–orbit coupling", "check_against_measurements": {"summary": "For plain compounds the change of volume passed its check against diffraction, where differences between two missed by 1.6 percentage points (root mean square, 106 crystals), or 2.1 for those of Fe and Co (19). So did an additive's effect on it in alloys without Fe or Co, missing by 0.8 in 10 series. The heat was compared with calorimetry on 52 crystals, and on 11 additions, whose effects it missed by 3.7 kJ for each mole of atoms, against a bar of 2.5, and the energy above rivals is unchecked.", "properties": {"change of volume": {"bar": "missed, with an error in an additive's effect of 1.01 percentage points in alloys with Fe or Co, the only ones that missed, against a bar of 1 and 1.7 for predicting no change", "least_change_taken_as_resolved": "2.2 percentage points"}, "heat of reaction": {"bar": "missed, with an error in a change of 11 kJ for each mole of atoms, against a bar of 8 and 27 for predicting no change", "least_change_taken_as_resolved": "11.1 kJ/mol of atoms"}}}, "warnings": "The compound is in the lowest of the ordered structures that were tried, which isn't always the one that is known, and it may form only when hot or under pressure. Most measured compounds of Cu, Ni, Fe and Co give out more heat than is calculated, so a positive heat needn't mean that one doesn't form. The rivals are the elements and a list of binary compounds, calculated in the same way, with no solid solutions or ternary compounds. Phonons aren't tested.", "volume_change_on_forming_from_the_solid_elements_percent": -2.82, "heat_of_formation_kJ_per_mole_of_atoms": -36.86, "energy_above_its_rivals_kJ_per_mole_of_atoms": 15.74, "rivals_lowest_mixture_by_shares_of_the_atoms": {"Pt7Zn12": 0.65, "PtSb2": 0.276, "PtZn": 0.074}, "largest_move_of_an_atom_on_relaxing_angstrom": 3.07, "largest_strain_of_the_cells_shape_percent": 11.4, "passes_the_test_of_stability": false, "test_of_stability": "On relaxing, no atom moves by over 0.6 Å and the cell's shape strains by at most 12%. The crystal also lies at most 5 kJ for each mole of atoms above its rivals, or, if the compound without additives already lies above its own rivals, at most 5 kJ more than that.", "volume_cubic_angstrom_per_atom": 17.405, "density_g_per_cm3": 11.788, "structure_before_relaxing": {"cell_angstrom": [[7.3202, 0.0, 0.0], [0.0, 2.9112, 0.0], [0.0, 0.0, 30.3671]], "symbols": ["Pt", "Pt", "Pt", "Pt", "Pt", "Pt", "Pt", "Pt", "Pt", "Pt", "Pt", "Pt", "Pt", "Pt", "Sb", "Sb", "Zn", "Zn", "Zn", "Zn", "Sb", "Zn", "Zn", "Zn", "Zn", "Zn", "Zn", "Zn", "Sb", "Sb", "Sb", "Zn", "Zn", "Zn", "Sb", "Zn", "Zn", "Zn"], "fractional_positions": [[0.0, 0.0, 0.0], [0.5, 0.0, 0.5], [0.008, 0.0, 0.146], [0.992, 0.0, 0.854], [0.508, 0.0, 0.354], [0.492, 0.0, 0.646], [0.038, 0.0, 0.72], [0.962, 0.0, 0.28], [0.538, 0.0, 0.78], [0.462, 0.0, 0.22], [0.041, 0.0, 0.569], [0.959, 0.0, 0.431], [0.541, 0.0, 0.931], [0.459, 0.0, 0.069], [0.123, 0.5, 0.07], [0.877, 0.5, 0.93], [0.623, 0.5, 0.43], [0.377, 0.5, 0.57], [0.125, 0.5, 0.639], [0.875, 0.5, 0.361], [0.625, 0.5, 0.861], [0.375, 0.5, 0.139], [0.134, 0.5, 0.218], [0.866, 0.5, 0.782], [0.634, 0.5, 0.282], [0.366, 0.5, 0.718], [0.187, 0.5, 0.491], [0.813, 0.5, 0.509], [0.687, 0.5, 0.009], [0.313, 0.5, 0.991], [0.236, 0.5, 0.801], [0.764, 0.5, 0.199], [0.736, 0.5, 0.699], [0.264, 0.5, 0.301], [0.244, 0.5, 0.902], [0.756, 0.5, 0.098], [0.744, 0.5, 0.598], [0.256, 0.5, 0.402]]}, "structure_after_relaxing": {"cell_angstrom": [[6.7776, -0.0, 0.0909], [-0.0, 2.8656, 0.0], [0.1481, 0.0, 34.0553]], "symbols": ["Pt", "Pt", "Pt", "Pt", "Pt", "Pt", "Pt", "Pt", "Pt", "Pt", "Pt", "Pt", "Pt", "Pt", "Sb", "Sb", "Zn", "Zn", "Zn", "Zn", "Sb", "Zn", "Zn", "Zn", "Zn", "Zn", "Zn", "Zn", "Sb", "Sb", "Sb", "Zn", "Zn", "Zn", "Sb", "Zn", "Zn", "Zn"], "fractional_positions": [[-0.07107, -0.0, -0.00056], [0.44604, -0.0, 0.48059], [0.10197, -0.0, 0.18803], [1.0395, -0.0, 0.76416], [0.54866, -0.0, 0.36836], [0.44333, -0.0, 0.60225], [-0.10942, -0.0, 0.65961], [1.00508, -0.0, 0.30135], [0.44361, -0.0, 0.72465], [0.54895, 0.0, 0.24653], [-0.01047, -0.0, 0.54776], [0.99666, -0.0, 0.42453], [0.4315, -0.0, 0.93915], [0.55491, 0.0, 0.12511], [0.2072, 0.5, 0.11188], [0.79238, 0.5, 0.93644], [0.67996, 0.5, 0.43309], [0.33197, 0.5, 0.5431], [0.12962, 0.5, 0.61421], [0.89797, 0.5, 0.36437], [0.84191, 0.5, 0.82118], [0.44831, 0.5, 0.18607], [0.2305, 0.5, 0.25234], [0.77376, 0.5, 0.72605], [0.66201, 0.5, 0.30571], [0.14604, 0.5, 0.69914], [0.09638, 0.5, 0.48458], [0.71486, 0.5, 0.51518], [0.68992, 0.5, 0.05239], [0.28603, 0.5, 1.00331], [0.39975, 0.5, 0.79512], [0.86574, 0.5, 0.23567], [0.53919, 0.5, 0.66305], [0.28047, 0.5, 0.33359], [0.20779, 0.5, 0.88622], [0.83196, 0.5, 0.1538], [0.76228, 0.5, 0.59616], [0.31349, 0.5, 0.41573]]}, "additives_sites": "One ordered arrangement, the lowest that the learned potential PET-MAD found on relaxing candidates. It also gave the starting volume.", "unused_percentage": "Where the design's additive is \"none\", nothing is added, and the percentage beside it has no effect.", "run_times": ["search of arrangements with the learned potential PET-MAD (38 atoms): 628 s on 16 vCPUs (AMD EPYC).", "r²SCAN relaxation of the cell (38 atoms): 2,664 s on 16 vCPUs (AMD EPYC).", "r²SCAN relaxation of the cell, 2 runs (38 atoms): 4,812 to 4,850 s each on 60 vCPUs (AMD EPYC).", "r²SCAN bands in the DFT code (38 atoms): 124 s on 60 vCPUs (AMD EPYC)."]}